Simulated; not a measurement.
{"formula": "RbAcSeS", "space_group": "R3m", "property": "band gap", "method": {"name": "HSE06, without phonons or spin–orbit coupling, but for the values that name the coupling", "program": "dft", "known_error": "In our tests on 150 semiconductors to which it gave 1 to 4 eV, HSE06 missed the measured gap by 0.3 eV on average, and was up to about 1 eV too narrow in ionic ones."}, "notes": ["The change that spin–orbit coupling makes to the gap is from HSE06 made self-consistent with it.", "In our tests on 16 gaps under 4 eV, HSE06 with the coupling was 0.2 eV narrower than measured on average, and it can be 1 eV narrower in an ionic crystal.", "Coordinates of k are in the reciprocal axes of the conventional cell."], "structure": {"cell": {"a": 4.463, "c": 23.977}, "sites": [["Rb", "3a", 0, 0, 0], ["Ac", "3a", 0, 0, 0.165], ["Se", "3a", 0, 0, 0.5716], ["S", "3a", 0, 0, 0.7668]], "relaxed_in": "r²SCAN+rVV10", "starting_structure": "a calculated one from the Alexandria database"}, "values": {"band_gap_eV": 3.61, "gap_type": "indirect", "valence_top_at": "zone-boundary point k = (0, 0, 1.5)", "conduction_bottom_at": "zone-boundary point k = (0, 0.5, 1)", "least_direct_gap_eV": 3.77, "least_direct_gap_at": "zone-boundary point k = (0, 0.5, 1)", "band_gap_with_spin_orbit_eV": 3.48, "least_direct_gap_with_spin_orbit_eV": 3.65}, "ground_state": {"method": "r²SCAN+rVV10", "program": "dft", "energy_above_hull_meV_per_atom": 40, "band_gap_eV": 3.12, "band_gap_with_spin_orbit_eV": 3.0, "magnetic_order": "none"}, "run_times": {"this_property": ["HSE06 single point with band energies (4 atoms, 49 k-points, bands at 3 k-points): 18 s on 16 vCPUs (Intel Xeon).", "HSE06 single point (4 atoms, 32 k-points): 6 s on 16 vCPUs (Intel Xeon).", "HSE06+SOC single point (4 atoms, 32 k-points): 1.9 min on 16 vCPUs (Intel Xeon).", "Together these used 36 vCPU-minutes."]}}